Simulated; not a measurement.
{"formula": "NiI3", "space_group": "C2/m", "property": "relaxed structure and formation energy", "method": {"name": "r²SCAN+U+rVV10 (U = 2.4 eV on Ni)", "program": "dft", "known_error": "On oxides and halides with a U in our tests, it missed measured formation enthalpies by 0.03 eV per atom and volumes by 2% on average. Its competing phases and elements may have used any of our builds. Put on one zero, their energies agreed within 0.13 meV per atom in nine of ten, but about one magnetic run in fifty ended in another state."}, "notes": ["A learned potential took the relaxation's first steps, and DFT finished it. No distortion of lower symmetry was looked for, except any that an order of spins or orbitals brings, so the crystal may be unstable against one.", "The values with spin–orbit coupling rest on a further run, with no atom moved and the spins started along c. All the others leave it out.", "The hull is built from a list of measured and predicted phases of these elements, in the same method. Most of those were relaxed by a learned potential and then loosely by DFT, which in a few left the potential's cell as it was.", "The energies of the metals with a U, and of O₂, F₂ and Cl₂, each have a shift that is fitted to measured formation enthalpies.", "The states at the Fermi level are averaged over about 0.1 eV.", "A label such as I1 counts that element's sites, in the structure's order.", "The formation energy is relative to Ni's fitted energy and solid I₂.", "r²SCAN+U+rVV10 can choose the wrong magnetic order, or give one to a crystal that really has none."], "caution": "Some of these results are doubtful; see the notes after them.", "values": {"formation_energy_eV_per_atom": -0.099, "energy_above_hull_meV_per_atom": 113, "band_gap_eV": 0.0, "states_at_fermi_level_per_eV_per_atom": 0.3, "unenhanced_sommerfeld_coefficient_mJ_per_K2_per_mol_of_atoms": 0.72, "density_g_per_cm3": 5.75, "volume_Å3_per_atom": 31.71, "magnetic_order": "ferromagnetic", "kind_of_order_is_decided_in_this_method": true, "net_moment_μB_per_formula_unit": 1.76, "formation_energy_with_spin_orbit_eV_per_atom": -0.1, "band_gap_with_spin_orbit_eV": 0.0, "states_at_fermi_level_with_spin_orbit_per_eV_per_atom": 0.35, "dimensions_of_bonding": 2, "is_polar": false, "nearest_neighbours_Å": {"Ni–I": 2.67}, "neighbours": {"Ni": "6 I (2 at 2.67, 2 at 2.70 and 2 at 2.84 Å) [NiI₆ octahedron, angles 80 to 100°]", "I1": "2 Ni at 2.67 Å (99° apart)", "I2": "2 Ni at 2.70 and 2.84 Å (94° apart)"}, "lowest_mixture_of_other_formulas": [{"formula": "NiI2", "space_group": "R-3m", "share_of_atoms": 0.75, "formation_energy_eV_per_atom": -0.283, "structure_is_from": "the Materials Project"}, {"formula": "I2", "share_of_atoms": 0.25}], "energy_above_that_mixture_meV_per_atom": 113}, "structure": {"cell": {"a": 6.816, "b": 12.478, "c": 6.875, "beta": 119.8}, "sites": [["Ni", "4g", 0, 0.162, 0], ["I", "4i", 0.2528, 0, 0.2538], ["I", "8j", 0.2384, 0.1715, 0.7589]], "relaxed_in": "r²SCAN+U+rVV10 (U = 2.4 eV on Ni)", "before_relaxation": {"source": "a calculated one from the Open Quantum Materials Database", "space_group": "C2/m", "cell": {"a": 6.803, "b": 11.809, "c": 7.154, "beta": 106.9}, "sites": [["Ni", "4g", 0, 0.1667, 0], ["I", "4i", 0.2029, 0, 0.2243], ["I", "8j", 0.2479, 0.1825, 0.7785]]}}, "notes_on_the_results": {"notes": ["Through its 6 I, Ni shares edges with 3 Ni.", "The strongest bonds, judged by their lengths, form layers, and the shortest contact between those is I–I at 3.39 Å.", "Another structure of this formula, one from OQMD in space group C2/m too but with its atoms arranged differently, lies 11 meV per atom above the crystal.", "Occupations of the d shells' natural orbitals, out of 1 for each spin, with U = 2.4 eV on Ni: Ni, majority 1.00 × 4, 0.98 and minority 0.99 × 3, 0.33, 0.23.", "The electrons with a U may settle in several states, and this is the lowest that a search found in this cell.", "The crystal comes out as a metal with its U, which suits insulators: a U favours moments, and an order of charges or orbitals that would open a gap can be missed."]}, "run_times": {"relaxation_and_ground_state": ["The learned potential PET-OMat, first guess at the structure, which DFT may not use (8 atoms): 11 s on 4 vCPUs (AMD EPYC).", "r²SCAN+U+rVV10 single point, 15 runs (8 atoms): from 7 s (3×3×3 k-mesh, spin-polarised, light settings) to 94 s (80 k-points, spin-polarised, light settings) on 4 vCPUs (Intel Xeon), summing to 8.5 min.", "r²SCAN+U+rVV10 single point, 16 runs (spin-polarised, light settings): from 10 s (8 atoms, 96 k-points) to 33 s (16 atoms, 48 k-points) on 16 vCPUs, summing to 4.4 min.", "r²SCAN+U+rVV10 search for the lowest filling of the orbitals, 2 runs (8 atoms, spin-polarised, light settings): 37 s (20 k-points) and 51 s (12 k-points) on 4 vCPUs (Intel Xeon).", "r²SCAN+U+rVV10 relaxation, 5 runs (spin-polarised): from 62 s (16 atoms, 80 k-points, 9 steps) to 4.1 min (8 atoms, 360 k-points, 22 steps) on 16 vCPUs (Intel Xeon), summing to 12 min.", "r²SCAN+U+rVV10 relaxation, 2 runs (16 atoms, spin-polarised): 17 min (243 k-points, 5 steps) and 18 min (80 k-points, 10 steps) on 32 vCPUs (Intel Xeon).", "r²SCAN+U+rVV10 single point (16 atoms, 243 k-points, spin-polarised): 3.7 min on 32 vCPUs (Intel Xeon).", "r²SCAN+U+rVV10 single point with band energies (8 atoms, 450 k-points, bands at 282 k-points, spin-polarised): 44 s on 16 vCPUs (Intel Xeon).", "r²SCAN+U+rVV10 single point with density of states (8 atoms, 90 k-points, 720-point k-mesh for the density of states, spin-polarised): 63 s on 16 vCPUs (Intel Xeon).", "r²SCAN+U+rVV10+SOC single point with density of states (8 atoms, 90 k-points, 720-point k-mesh for the density of states): 2.1 min on 16 vCPUs (Intel Xeon).", "Together these used 26 vCPU-hours."]}}